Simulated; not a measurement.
{"series": "The residual resistivity of Al (fcc) with Pt on sites of Al", "what_changes": "their number", "about": "These values are gathered from the members' own records, and the series may have further members that aren't given here. A pair of members is compared in the methods that have both. The methods disagree on it if two put it in opposite orders, each by more than any stated margin, and it's otherwise too close to tell if one is within that margin. Signs are counted likewise. A percentage is null where the mean size is within the margin. Agreement between methods doesn't show that they're right.", "quantities": [{"quantity": "the residual resistivity, in µΩ·cm", "methods_and_checks": ["The Kubo–Greenwood formula on plane-wave DFT in VASP, with our own extrapolation from an added scattering rate η to none, in three random supercells of about 200 sites, with their atoms at rest after relaxations by a learned potential and then PBEsol. The cells' scatter leaves a value unsure by several per cent or more, in all the methods alike, so close members' order is unsure. We didn't calculate whether a crystal would hold so much disorder. We compared about 680 of our results with about 3 defects for each 100 sites, in PBEsol, with the dilute limit by another method and program, which they needn't match exactly. In hosts with ample carriers, about 530 defects with no spin gave a median of 0.99 times that limit, with four fifths between 0.78 and 1.22 times, and all between 0.3 and 2.5. Another 70 weak scatterers, whose limit is under 5 µΩ·cm, gave 0.8 to 2.3 times, and 34 that were run with spin 0.2 to 1.9. In semimetals and other hosts with few carriers, 46 gave 0.1 to 3.3 times. That leaves out the cases that we call unresolved and ten whose guests lay in another place, and no larger amount was compared. The functionals share these errors, so their spread is no bound on them. This method narrowly passed its lab check on crystals. r²SCAN (or PBEsol, for three with moments) was off by a factor of 1.32 on average, where our limit for passing is 1.35, against the measured residual resistivities of 21 crystals with 2 to 26% of vacancies or solutes. It gave 0.6 to 1.3 times the measured value, but 3.5 times for one nitride whose perfect crystal is unstable. It put in the right order all ten pairs that differ only in amount, and whose measured values differ by over 20%. None had interstitials or exchanged atoms, and none was of NiAl, TiN, Ru, Mo, Rh or Ir."], "members": [{"member": "2.9 for each 100 of all its sites", "r²SCAN": 7.3, "PBEsol": 6.9, "LDA": 6.6}, {"member": "12.0 for each 100 of all its sites", "r²SCAN": 37.5, "PBEsol": 34.5, "LDA": 33.7}], "agreement": {"margin": 2.0, "all methods": {"on_each_member's_sign": {"agree": 2, "disagree": 0}, "on_each_pair's_order": {"agree": 1, "disagree": 0}}, "PBEsol against r²SCAN": {"on_each_member's_sign": {"agree": 2, "disagree": 0}, "on_each_pair's_order": {"agree": 1, "disagree": 0}, "mean_difference": -1.7, "mean_absolute_difference_as_percent_of_the_mean_size": 7.6, "mean_absolute_difference_in_changes_between_members_as_percent_of_their_mean_size": 8.6}, "LDA against r²SCAN": {"on_each_member's_sign": {"agree": 2, "disagree": 0}, "on_each_pair's_order": {"agree": 1, "disagree": 0}, "mean_difference": -2.25, "mean_absolute_difference_as_percent_of_the_mean_size": 10.0, "mean_absolute_difference_in_changes_between_members_as_percent_of_their_mean_size": 10.3}}}]}